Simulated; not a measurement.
{"formula": "ScNbCo2Sb2", "space_group": "Pmn2_1", "property": "relaxed structure and formation energy", "method": {"name": "r²SCAN", "program": "dft", "known_error": "On compounds other than oxides and halides in our tests, it missed measured formation enthalpies by 0.06 eV per atom and volumes by 1.6% on average. Its competing phases and elements may have used one too. Put on one zero, their energies agreed within 0.13 meV per atom in nine of ten, but about one magnetic run in fifty ended in another state."}, "notes": ["A learned potential took the relaxation's first steps, and DFT finished it. No distortion of lower symmetry was looked for, except any that an order of spins or orbitals brings, so the crystal may be unstable against one.", "The values with spin–orbit coupling rest on a further run, with no atom moved. All the others leave it out.", "The hull is built from a list of measured and predicted phases of these elements, in the same method. Most of those were relaxed by a learned potential and then loosely by DFT, which in a few left the potential's cell as it was.", "In our tests the cohesive energies of 22 transition metals missed by 0.4 eV per atom on average, and a compound carries its elements' errors in proportion.", "A label such as Co1 counts that element's sites, in the structure's order.", "r²SCAN puts the magnetic metals Cr, Fe and Co too low in energy beside many of their compounds, so one that has been made can seem unstable, most of all where that element is among its competing phases. In our tests, the formation energies of CoSb, Co₂P, Zr₂Co, HfCo₂, FeGe, FeSi and Cr₃Si lay about 0.1 to 0.2 eV per atom above measured ones, but those of Pt's alloys with Cr or Fe (CrPt₃, FePt, FePt₃ and Fe₃Pt) lay about as far below."], "caution": "Some of these results are doubtful; see the notes after them.", "structure": {"cell": {"a": 4.23, "b": 8.453, "c": 5.98}, "sites": [["Sc", "2a", 0, 0.1239, 0], ["Nb", "2a", 0, 0.6253, 0.0172], ["Co", "2a", 0, 0.3851, 0.2729], ["Co", "2a", 0, 0.86, 0.2432], ["Sb", "2a", 0, 0.123, 0.4998], ["Sb", "2a", 0, 0.6274, 0.5187]], "relaxed_in": "r²SCAN", "before_relaxation": {"source": "a calculated one from the Open Quantum Materials Database", "space_group": "Pmn2_1", "cell": {"a": 4.234, "b": 8.476, "c": 5.994}, "sites": [["Sc", "2a", 0, 0.1244, 0], ["Nb", "2a", 0, 0.6253, 0.0152], ["Co", "2a", 0, 0.3846, 0.271], ["Co", "2a", 0, 0.8615, 0.2438], ["Sb", "2a", 0, 0.1225, 0.4988], ["Sb", "2a", 0, 0.6275, 0.5172]]}}, "values": {"formation_energy_eV_per_atom": -0.62, "energy_above_hull_meV_per_atom": 10, "cohesive_energy_eV_per_atom": 4.79, "band_gap_eV": 0.94, "gap_is_direct": false, "least_direct_gap_eV": 1.02, "density_g_per_cm3": 7.75, "volume_Å3_per_atom": 17.82, "magnetic_order": "none", "formation_energy_with_spin_orbit_eV_per_atom": -0.618, "band_gap_with_spin_orbit_eV": 0.93, "least_direct_gap_with_spin_orbit_eV": 1.02, "dimensions_of_bonding": 3, "is_polar": true, "nearest_neighbours_Å": {"Nb–Co": 2.4, "Co–Sb": 2.52, "Sc–Co": 2.62}, "neighbours": {"Sc": "4 Co (2 at 2.62, 1 at 2.66 and 1 at 2.75 Å) and 6 Sb (2 at 2.97, 2 at 2.98 and 2 at 2.99 Å)", "Nb": "4 Co (1 at 2.40, 1 at 2.54 and 2 at 2.57 Å) and 6 Sb (1 at 2.98, 3 at 3.00 and 2 at 3.01 Å)", "Co1": "4 Sb (1 at 2.52, 1 at 2.60 and 2 at 2.61 Å), 3 Nb (1 at 2.54 and 2 at 2.57 Å) and 1 Sc at 2.75 Å", "Co2": "1 Nb at 2.40 Å, 4 Sb (1 at 2.56, 2 at 2.57 and 1 at 2.70 Å) and 3 Sc (2 at 2.62 and 1 at 2.66 Å)", "Sb1": "4 Co (2 at 2.57, 1 at 2.60 and 1 at 2.70 Å), 4 Sc (2 at 2.97 and 2 at 2.99 Å) and 2 Nb at 3.00 Å", "Sb2": "4 Co (1 at 2.52, 1 at 2.56 and 2 at 2.61 Å), 4 Nb (1 at 2.98, 1 at 3.00 and 2 at 3.01 Å) and 2 Sc at 2.98 Å"}, "lowest_mixture_of_other_formulas": [{"formula": "Nb4Co5Sb5", "space_group": "I-4", "share_of_atoms": 0.467, "formation_energy_eV_per_atom": -0.366, "structure_is_from": "OQMD"}, {"formula": "ScSb", "space_group": "Fm-3m", "share_of_atoms": 0.333, "formation_energy_eV_per_atom": -1.121, "structure_is_from": "the Materials Project"}, {"formula": "Co", "share_of_atoms": 0.133}, {"formula": "NbCo", "space_group": "Pm-3m", "share_of_atoms": 0.067, "formation_energy_eV_per_atom": -0.127, "structure_is_from": "the Materials Project"}], "energy_above_that_mixture_meV_per_atom": -67}, "notes_on_the_results": {"notes": ["The formation energy is relative to hcp Sc (ferromagnetic in r²SCAN, unlike the real metal; the moments lower it by about 40 meV per atom), bcc Nb, ferromagnetic fcc Co (lower in r²SCAN than its usual form) and rhombohedral Sb.", "The crystal lies 10 meV per atom above another structure of this formula, one from our own calculations in space group I-42d. That structure has a formation energy of −0.630 eV per atom and 17.8 Å³ per atom, and is listed with 12 atoms in its primitive cell. On its own mesh of k-points, that structure's gap is 1.2 eV in r²SCAN.", "No moments survive from a start with parallel spins.", "The band gap is indirect, from the zone-boundary point k = (0, 0.5, 0) to the zone-boundary point k = (0.5, 0, 0). The least direct gap lies at Γ. Here k is in the reciprocal axes of the conventional cell.", "Without spin–orbit coupling, a narrow gap in r²SCAN of a compound of Sb, Te, Hg or Tl can be too wide as well as too narrow."]}, "run_times": {"relaxation_and_ground_state": ["The learned potential PET-OMat, first guess at the structure, which DFT may not use (12 atoms): 10 s on 4 vCPUs (AMD EPYC).", "r²SCAN single point, 3 runs (12 atoms): from 20 s (60 k-points) to 41 s (200 k-points) on 4 vCPUs (AMD EPYC), summing to 1.7 min.", "r²SCAN relaxation (12 atoms, 54 k-points, 5 steps): 29 s on 4 vCPUs (AMD EPYC).", "r²SCAN single point with band energies (12 atoms, 108 k-points, bands at 136 k-points): 19 s on 16 vCPUs (AMD EPYC).", "r²SCAN single point with band energies, 2 runs (12 atoms, 108 k-points): 26 s (bands at 7 k-points) and 41 s (bands at 26 k-points) on 4 vCPUs (AMD EPYC).", "r²SCAN+SOC single point with band energies (12 atoms, 60 k-points, bands at 13 k-points): 26 s on 16 vCPUs (AMD EPYC).", "Together these used 26 vCPU-minutes."]}}